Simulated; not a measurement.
{"formula": "CsRbK2OI2", "space_group": "I4mm", "property": "band gap", "method": {"name": "HSE06, without phonons or spin–orbit coupling, but for the values that name the coupling", "program": "dft", "known_error": "In our tests on 150 semiconductors to which it gave 1 to 4 eV, HSE06 missed the measured gap by 0.3 eV on average, and was up to about 1 eV too narrow in ionic ones."}, "notes": ["The change that spin–orbit coupling makes to the gap is from HSE06 made self-consistent with it."], "structure": {"cell": {"a": 5.37, "c": 18.203}, "sites": [["Cs", "2a", 0, 0, 0], ["Rb", "2a", 0, 0, 0.2987], ["K", "4b", 0, 0.5, 0.1503], ["O", "2a", 0, 0, 0.1515], ["I", "2a", 0, 0, 0.5114], ["I", "2a", 0, 0, 0.7851]], "relaxed_in": "r²SCAN+rVV10", "starting_structure": "a calculated one from the Open Quantum Materials Database"}, "values": {"band_gap_eV": 2.57, "gap_type": "direct", "valence_top_at": "Γ", "conduction_bottom_at": "Γ", "least_direct_gap_eV": 2.57, "band_gap_with_spin_orbit_eV": 2.56, "least_direct_gap_with_spin_orbit_eV": 2.56}, "ground_state": {"method": "r²SCAN+rVV10", "program": "dft", "energy_above_hull_meV_per_atom": 3, "band_gap_eV": 1.76, "band_gap_with_spin_orbit_eV": 1.75, "magnetic_order": "none"}, "run_times": {"this_property": ["HSE06 single point with band energies (7 atoms, 75 k-points, bands at 4 k-points): 21 s on 16 vCPUs (AMD EPYC).", "HSE06 single point (7 atoms, 3×3×3 k-mesh): 9 s on 16 vCPUs (AMD EPYC).", "HSE06+SOC single point (7 atoms, 3×3×3 k-mesh): 49 s on 16 vCPUs (Intel Xeon).", "Together these used 21 vCPU-minutes."]}}